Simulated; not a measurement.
{"material": "amorphous Ho₀.₇Si₀.₃O₁.₆₅ on GaN", "family": "amorphous insulators on GaN and silicon carbide", "design": {"channel": "GaN", "host": "Ho", "guest": "Si", "share": 0.3, "nitrogen": 0}, "what": "one periodic stack of amorphous Ho₀.₇Si₀.₃O₁.₆₅ and GaN(0001), with two interfaces", "formula": "Ga120Ho28H18N120O75Si12", "method": "Quenched from the melt with the learned potential PET-MAD, and partly relaxed in r²SCAN (our DFT code) with the channel's inner planes held. The barriers use this stack's line-up, HSE06 edges for the channel, and dielectric-dependent PBE0 edges for the vibrating glass. The channel is two mirrored halves, whose backs are capped with hydrogen and face each other across a gap.", "check_against_measurements": {"summary": "Barriers for holes were compared with 18 photoemission values from three groups, mostly of simple oxides on GaN. A change of insulator within one group's values was 0.63 eV off, against 1.03 eV for predicting no change, but among the metal oxides alone it was hardly better than predicting no change. Barriers for electrons failed the same check (1.6 eV off, no better than no change), and oxynitrides, the interface's own dipole and the other properties are unchecked.", "properties": {"barrier for holes": {"bar": "missed, with an error in a change of 0.63 eV, where 0.5 was allowed and predicting no change gives 1.03", "least_change_taken_as_resolved": "0.65 eV"}}, "failed": {"barrier for electrons": "an error in a change of 1.63 eV, against a bar of 0.50 and 1.60 for predicting no change"}}, "known_limit": "Against 12 measured cases on GaN and SiC, ten of this method's conduction edges were within about 0.8 eV, as often high as low. MgO's was about 3 eV too low, and that of an oxide of Al and Ti 1.5 eV too high. So a change in the barrier for electrons between insulators was no better than predicting none. Where our DFT code holds a lanthanide's 4f shell in the core, it uses pslibrary's PAW files with an added f projector. That projector was set by agreement with VASP, so a repeat in VASP isn't wholly independent.", "caveats": ["The learned potential treated Ho as Y. DFT has Ho with its 4f shell in the core, so the edges leave out any 4f levels.", "By our own rule, a cell is partly crystallised if its cations' strongest Bragg peak is over half a perfect crystal's. Glassy ones have 0.15 to 0.4 of it, and some lie between.", "The hybrid's gaps of these glasses can miss those of real films by about 2 eV either way. Silica's is 9.9 eV against a measured 8.9 (Afanas'ev and Stesmans, 2000), and MgO's barriers on GaN are 2.3 eV for holes and 0.1 for electrons, against a measured 1.2 and 2.8 (Supardan and colleagues, 2019)."], "quench_ps": 13.8, "partly_crystallised": false, "strongest_bragg_peak_of_the_cations": 0.363, "barriers_ev": {"electrons": 1.833, "holes": 1.374}, "r2scan_gap_at_one_k_point_ev": 2.358, "largest_force_left_ev_angstrom": 0.079, "structure_from_learned_potential": {"lattice_angstrom": [[9.567, 5.524, 0.0], [-9.567, 5.524, 0.0], [0.0, 0.0, 45.782]], "sites_fractional": [["Ga", 0.0025, 0.5041, 0.6156], ["Ga", 0.1681, 0.8366, 0.6126], ["Ga", 0.0033, 0.0034, 0.6093], ["Ga", 0.1747, 0.3358, 0.6152], ["Ga", 0.3283, 0.6641, 0.6132], ["Ga", 0.3329, 0.1632, 0.6112], ["Ga", 0.503, 0.5072, 0.6106], ["Ga", 0.6753, 0.8388, 0.6115], ["Ga", 0.501, 0.9996, 0.6158], ["Ga", 0.6632, 0.3334, 0.6127], ["Ga", 0.8362, 0.6688, 0.6113], ["Ga", 0.8379, 0.1745, 0.6164], ["N", 0.1657, 0.6682, 0.599], ["N", 0.3385, 0.9987, 0.5985], ["N", 0.1689, 0.1692, 0.598], ["N", 0.3336, 0.5026, 0.5983], ["N", 0.5025, 0.8329, 0.6008], ["N", 0.498, 0.3355, 0.5982], ["N", 0.6721, 0.6722, 0.5975], ["N", 0.8361, 0.0089, 0.5991], ["N", 0.6679, 0.1664, 0.6008], ["N", 0.8342, 0.5001, 0.5995], ["N", 0.0017, 0.8344, 0.5974], ["N", 0.0052, 0.3376, 0.6013], ["Ga", 0.1661, 0.6664, 0.5565], ["Ga", 0.3343, 0.9993, 0.5562], ["Ga", 0.1676, 0.1681, 0.5558], ["Ga", 0.3325, 0.5, 0.5561], ["Ga", 0.4997, 0.8333, 0.557], ["Ga", 0.4998, 0.3335, 0.5559], ["Ga", 0.6676, 0.6674, 0.5553], ["Ga", 0.8334, 0.002, 0.5561], ["Ga", 0.6668, 0.1659, 0.5573], ["Ga", 0.834, 0.4998, 0.5566], ["Ga", 0.0006, 0.8331, 0.5554], ["Ga", 0.0009, 0.334, 0.5577], ["N", 0.0, 0.5, 0.5421], ["N", 0.1667, 0.8333, 0.5421], ["N", 0.0, 0.0, 0.5421], ["N", 0.1667, 0.3333, 0.5421], ["N", 0.3333, 0.6667, 0.5421], ["N", 0.3333, 0.1667, 0.5421], ["N", 0.5, 0.5, 0.5421], ["N", 0.6667, 0.8333, 0.5421], ["N", 0.5, 0.0, 0.5421], ["N", 0.6667, 0.3333, 0.5421], ["N", 0.8333, 0.6667, 0.5421], ["N", 0.8333, 0.1667, 0.5421], ["Ga", 0.0, 0.5, 0.4994], ["Ga", 0.1667, 0.8333, 0.4994], ["Ga", 0.0, 0.0, 0.4994], ["Ga", 0.1667, 0.3333, 0.4994], ["Ga", 0.3333, 0.6667, 0.4994], ["Ga", 0.3333, 0.1667, 0.4994], ["Ga", 0.5, 0.5, 0.4994], ["Ga", 0.6667, 0.8333, 0.4994], ["Ga", 0.5, 0.0, 0.4994], ["Ga", 0.6667, 0.3333, 0.4994], ["Ga", 0.8333, 0.6667, 0.4994], ["Ga", 0.8333, 0.1667, 0.4994], ["N", 0.1667, 0.6667, 0.4854], ["N", 0.3333, 1.0, 0.4854], ["N", 0.1667, 0.1667, 0.4854], ["N", 0.3333, 0.5, 0.4854], ["N", 0.5, 0.8333, 0.4854], ["N", 0.5, 0.3333, 0.4854], ["N", 0.6667, 0.6667, 0.4854], ["N", 0.8333, 1.0, 0.4854], ["N", 0.6667, 0.1667, 0.4854], ["N", 0.8333, 0.5, 0.4854], ["N", 0.0, 0.8333, 0.4854], ["N", 1.0, 0.3333, 0.4854], ["Ga", 0.1667, 0.6667, 0.4427], ["Ga", 0.3333, 1.0, 0.4427], ["Ga", 0.1667, 0.1667, 0.4427], ["Ga", 0.3333, 0.5, 0.4427], ["Ga", 0.5, 0.8333, 0.4427], ["Ga", 0.5, 0.3333, 0.4427], ["Ga", 0.6667, 0.6667, 0.4427], ["Ga", 0.8333, 1.0, 0.4427], ["Ga", 0.6667, 0.1667, 0.4427], ["Ga", 0.8333, 0.5, 0.4427], ["Ga", 0.0, 0.8333, 0.4427], ["Ga", 1.0, 0.3333, 0.4427], ["N", 0.0, 0.5, 0.4287], ["N", 0.1667, 0.8333, 0.4287], ["N", 0.0, 0.0, 0.4287], ["N", 0.1667, 0.3333, 0.4287], ["N", 0.3333, 0.6667, 0.4287], ["N", 0.3333, 0.1667, 0.4287], ["N", 0.5, 0.5, 0.4287], ["N", 0.6667, 0.8333, 0.4287], ["N", 0.5, 0.0, 0.4287], ["N", 0.6667, 0.3333, 0.4287], ["N", 0.8333, 0.6667, 0.4287], ["N", 0.8333, 0.1667, 0.4287], ["Ga", 0.0, 0.5, 0.3859], ["Ga", 0.1667, 0.8333, 0.3859], ["Ga", 0.0, 0.0, 0.3859], ["Ga", 0.1667, 0.3333, 0.3859], ["Ga", 0.3333, 0.6667, 0.3859], ["Ga", 0.3333, 0.1667, 0.3859], ["Ga", 0.5, 0.5, 0.3859], ["Ga", 0.6667, 0.8333, 0.3859], ["Ga", 0.5, 0.0, 0.3859], ["Ga", 0.6667, 0.3333, 0.3859], ["Ga", 0.8333, 0.6667, 0.3859], ["Ga", 0.8333, 0.1667, 0.3859], ["N", 0.1667, 0.6667, 0.372], ["N", 0.3333, 1.0, 0.372], ["N", 0.1667, 0.1667, 0.372], ["N", 0.3333, 0.5, 0.372], ["N", 0.5, 0.8333, 0.372], ["N", 0.5, 0.3333, 0.372], ["N", 0.6667, 0.6667, 0.372], ["N", 0.8333, 1.0, 0.372], ["N", 0.6667, 0.1667, 0.372], ["N", 0.8333, 0.5, 0.372], ["N", 0.0, 0.8333, 0.372], ["N", 1.0, 0.3333, 0.372], ["H", 0.3333, 1.0, 0.3497], ["H", 0.1667, 0.1667, 0.3497], ["H", 0.3333, 0.5, 0.3497], ["H", 0.5, 0.8333, 0.3497], ["H", 0.6667, 0.6667, 0.3497], ["H", 0.6667, 0.1667, 0.3497], ["H", 0.8333, 0.5, 0.3497], ["H", 0.0, 0.8333, 0.3497], ["H", 1.0, 0.3333, 0.3497], ["Ga", 0.9956, 0.4991, 0.9992], ["Ga", 0.1653, 0.8319, 0.0004], ["Ga", 0.0059, 0.0047, 0.9984], ["Ga", 0.163, 0.3407, 1.0], ["Ga", 0.3318, 0.6675, 0.0016], ["Ga", 0.3339, 0.1702, 0.0031], ["Ga", 0.4987, 0.4963, 0.9995], ["Ga", 0.6659, 0.8338, 0.9971], ["Ga", 0.4959, 0.9986, 0.0006], ["Ga", 0.6663, 0.3349, 0.0023], ["Ga", 0.8308, 0.6667, 0.0004], ["Ga", 0.8305, 0.1681, 0.9999], ["N", 0.1634, 0.6641, 0.0143], ["N", 0.3306, 0.0001, 0.0147], ["N", 0.1645, 0.1722, 0.0136], ["N", 0.3336, 0.5016, 0.014], ["N", 0.5021, 0.8347, 0.014], ["N", 0.5002, 0.3346, 0.0155], ["N", 0.6645, 0.668, 0.0131], ["N", 0.8354, 0.9988, 0.012], ["N", 0.6609, 0.1651, 0.0144], ["N", 0.8322, 0.5025, 0.0153], ["N", 0.9994, 0.8355, 0.0128], ["N", 0.9949, 0.334, 0.0145], ["Ga", 0.1658, 0.6657, 0.0567], ["Ga", 0.3333, 0.9997, 0.0571], ["Ga", 0.1654, 0.1674, 0.0567], ["Ga", 0.3336, 0.5, 0.0566], ["Ga", 0.5013, 0.8337, 0.0566], ["Ga", 0.5005, 0.3342, 0.0575], ["Ga", 0.6663, 0.6673, 0.056], ["Ga", 0.8335, 0.9993, 0.0556], ["Ga", 0.6659, 0.1662, 0.0569], ["Ga", 0.8339, 0.5007, 0.0571], ["Ga", 0.9999, 0.8339, 0.0563], ["Ga", 0.9992, 0.3336, 0.0567], ["N", 0.0, 0.5, 0.0707], ["N", 0.1667, 0.8333, 0.0707], ["N", 0.0, 0.0, 0.0707], ["N", 0.1667, 0.3333, 0.0707], ["N", 0.3333, 0.6667, 0.0707], ["N", 0.3333, 0.1667, 0.0707], ["N", 0.5, 0.5, 0.0707], ["N", 0.6667, 0.8333, 0.0707], ["N", 0.5, 0.0, 0.0707], ["N", 0.6667, 0.3333, 0.0707], ["N", 0.8333, 0.6667, 0.0707], ["N", 0.8333, 0.1667, 0.0707], ["Ga", 0.0, 0.5, 0.1135], ["Ga", 0.1667, 0.8333, 0.1135], ["Ga", 0.0, 0.0, 0.1135], ["Ga", 0.1667, 0.3333, 0.1135], ["Ga", 0.3333, 0.6667, 0.1135], ["Ga", 0.3333, 0.1667, 0.1135], ["Ga", 0.5, 0.5, 0.1135], ["Ga", 0.6667, 0.8333, 0.1135], ["Ga", 0.5, 0.0, 0.1135], ["Ga", 0.6667, 0.3333, 0.1135], ["Ga", 0.8333, 0.6667, 0.1135], ["Ga", 0.8333, 0.1667, 0.1135], ["N", 0.1667, 0.6667, 0.1274], ["N", 0.3333, 1.0, 0.1274], ["N", 0.1667, 0.1667, 0.1274], ["N", 0.3333, 0.5, 0.1274], ["N", 0.5, 0.8333, 0.1274], ["N", 0.5, 0.3333, 0.1274], ["N", 0.6667, 0.6667, 0.1274], ["N", 0.8333, 1.0, 0.1274], ["N", 0.6667, 0.1667, 0.1274], ["N", 0.8333, 0.5, 0.1274], ["N", 0.0, 0.8333, 0.1274], ["N", 1.0, 0.3333, 0.1274], ["Ga", 0.1667, 0.6667, 0.1702], ["Ga", 0.3333, 1.0, 0.1702], ["Ga", 0.1667, 0.1667, 0.1702], ["Ga", 0.3333, 0.5, 0.1702], ["Ga", 0.5, 0.8333, 0.1702], ["Ga", 0.5, 0.3333, 0.1702], ["Ga", 0.6667, 0.6667, 0.1702], ["Ga", 0.8333, 1.0, 0.1702], ["Ga", 0.6667, 0.1667, 0.1702], ["Ga", 0.8333, 0.5, 0.1702], ["Ga", 0.0, 0.8333, 0.1702], ["Ga", 1.0, 0.3333, 0.1702], ["N", 0.0, 0.5, 0.1842], ["N", 0.1667, 0.8333, 0.1842], ["N", 0.0, 0.0, 0.1842], ["N", 0.1667, 0.3333, 0.1842], ["N", 0.3333, 0.6667, 0.1842], ["N", 0.3333, 0.1667, 0.1842], ["N", 0.5, 0.5, 0.1842], ["N", 0.6667, 0.8333, 0.1842], ["N", 0.5, 0.0, 0.1842], ["N", 0.6667, 0.3333, 0.1842], ["N", 0.8333, 0.6667, 0.1842], ["N", 0.8333, 0.1667, 0.1842], ["Ga", 0.0, 0.5, 0.2269], ["Ga", 0.1667, 0.8333, 0.2269], ["Ga", 0.0, 0.0, 0.2269], ["Ga", 0.1667, 0.3333, 0.2269], ["Ga", 0.3333, 0.6667, 0.2269], ["Ga", 0.3333, 0.1667, 0.2269], ["Ga", 0.5, 0.5, 0.2269], ["Ga", 0.6667, 0.8333, 0.2269], ["Ga", 0.5, 0.0, 0.2269], ["Ga", 0.6667, 0.3333, 0.2269], ["Ga", 0.8333, 0.6667, 0.2269], ["Ga", 0.8333, 0.1667, 0.2269], ["N", 0.1667, 0.6667, 0.2409], ["N", 0.3333, 1.0, 0.2409], ["N", 0.1667, 0.1667, 0.2409], ["N", 0.3333, 0.5, 0.2409], ["N", 0.5, 0.8333, 0.2409], ["N", 0.5, 0.3333, 0.2409], ["N", 0.6667, 0.6667, 0.2409], ["N", 0.8333, 1.0, 0.2409], ["N", 0.6667, 0.1667, 0.2409], ["N", 0.8333, 0.5, 0.2409], ["N", 0.0, 0.8333, 0.2409], ["N", 1.0, 0.3333, 0.2409], ["H", 0.3333, 1.0, 0.2632], ["H", 0.1667, 0.1667, 0.2632], ["H", 0.3333, 0.5, 0.2632], ["H", 0.5, 0.8333, 0.2632], ["H", 0.6667, 0.6667, 0.2632], ["H", 0.6667, 0.1667, 0.2632], ["H", 0.8333, 0.5, 0.2632], ["H", 0.0, 0.8333, 0.2632], ["H", 1.0, 0.3333, 0.2632], ["O", 0.2245, 0.721, 0.7636], ["O", 0.5856, 0.1456, 0.9053], ["Ho", 0.8092, 0.4913, 0.6797], ["O", 0.8269, 0.1803, 0.8656], ["Si", 0.2039, 0.1215, 0.9408], ["O", 0.6279, 0.2728, 0.8256], ["O", 0.4839, 0.4028, 0.8906], ["Ho", 0.3753, 0.6757, 0.7427], ["O", 0.9642, 0.1983, 0.7095], ["O", 0.1385, 0.7186, 0.8603], ["Si", 0.8213, 0.504, 0.9484], ["O", 0.8513, 0.197, 0.657], ["O", 0.3682, 0.0563, 0.8529], ["O", 0.2108, 0.3327, 0.6539], ["Ho", 0.5381, 0.7727, 0.8252], ["O", 0.1686, 0.5449, 0.7182], ["O", 0.4667, 0.5814, 0.8571], ["O", 0.1486, 0.4192, 0.8469], ["O", 0.3401, 0.695, 0.9609], ["Ho", 0.4008, 0.1631, 0.8111], ["Ho", 0.9681, 0.16, 0.7568], ["O", 0.3121, 0.2963, 0.8231], ["O", 0.3124, 0.6673, 0.819], ["O", 0.996, 0.2889, 0.9099], ["Ho", 0.2547, 0.4392, 0.8017], ["O", 0.9199, 0.5135, 0.833], ["Ho", 0.5186, 0.2781, 0.9247], ["O", 0.3359, 0.1878, 0.9633], ["O", 0.1638, 0.8572, 0.7122], ["Ho", 0.1857, 0.3755, 0.6965], ["O", 0.4884, 0.4832, 0.9598], ["Si", 0.2534, 0.1953, 0.7409], ["O", 0.8754, 0.9426, 0.7697], ["O", 0.031, 0.3632, 0.7853], ["Ho", 0.5425, 0.4873, 0.7447], ["O", 0.1477, 0.3889, 0.962], ["Ho", 0.7473, 0.5121, 0.8095], ["O", 0.9597, 0.5075, 0.9602], ["O", 0.3125, 0.6531, 0.6538], ["Ho", 0.0074, 0.5282, 0.7499], ["O", 0.5183, 0.5347, 0.6504], ["O", 0.0513, 0.0142, 0.9561], ["O", 0.7689, 0.1538, 0.7653], ["Ho", 0.5841, 0.091, 0.8583], ["O", 0.9874, 0.8079, 0.8966], ["Ho", 0.9327, 0.3302, 0.8296], ["O", 0.9372, 0.6134, 0.7168], ["O", 0.6487, 0.0111, 0.8158], ["Si", 0.6361, 0.0255, 0.7812], ["O", 0.6041, 0.8631, 0.7704], ["Si", 0.3206, 0.824, 0.9476], ["Si", 0.8313, 0.193, 0.6915], ["Ho", 0.4728, 0.6254, 0.935], ["O", 0.4217, 0.543, 0.7099], ["O", 0.9886, 0.9782, 0.6495], ["O", 0.9014, 0.8648, 0.6976], ["Si", 0.5166, 0.9883, 0.691], ["O", 0.7994, 0.1588, 0.9618], ["O", 0.5048, 0.9725, 0.6562], ["Ho", 0.1637, 0.0066, 0.6799], ["O", 0.1896, 0.8306, 0.9608], ["O", 0.6774, 0.3675, 0.9621], ["Ho", 0.6282, 0.2425, 0.7375], ["O", 0.3285, 0.1436, 0.6508], ["O", 0.2614, 0.4944, 0.9085], ["O", 0.7101, 0.5716, 0.856], ["O", 0.4571, 0.0761, 0.7085], ["O", 0.431, 0.5651, 0.7739], ["Ho", 0.1513, 0.7382, 0.8092], ["Ho", 0.9086, 0.6053, 0.8767], ["O", 0.2022, 0.2992, 0.7539], ["Si", 0.723, 0.8062, 0.7733], ["O", 0.1656, 0.846, 0.6524], ["O", 0.6598, 0.826, 0.9556], ["O", 0.3956, 0.2188, 0.7565], ["O", 0.9568, 0.6583, 0.7801], ["O", 0.7103, 0.7068, 0.7461], ["Ho", 0.8493, 0.8328, 0.9258], ["O", 0.4668, 0.9657, 0.9594], ["Ho", 0.2588, 0.3158, 0.8683], ["O", 0.437, 0.828, 0.7052], ["Ho", 0.9521, 0.7998, 0.7385], ["O", 0.2793, 0.0834, 0.9152], ["O", 0.0491, 0.1408, 0.8703], ["Ho", 0.1666, 0.6952, 0.6819], ["O", 0.6985, 0.7254, 0.804], ["Si", 0.9278, 0.1508, 0.8872], ["O", 0.827, 0.6525, 0.9591], ["O", 0.8385, 0.6914, 0.6528], ["Ho", 0.5024, 0.6952, 0.6737], ["Ho", 0.6648, 0.0314, 0.9319], ["O", 0.3133, 0.8074, 0.9125], ["O", 0.83, 0.0102, 0.9065], ["Ho", 0.2205, 0.9155, 0.8852], ["Si", 0.1423, 0.3605, 0.9279], ["O", 0.7892, 0.4819, 0.914], ["O", 0.2769, 0.2293, 0.7059], ["O", 0.6455, 0.6737, 0.9024], ["O", 0.2395, 0.9505, 0.7954], ["Si", 0.5816, 0.5583, 0.8757], ["O", 0.6734, 0.4144, 0.7676], ["O", 0.5092, 0.0471, 0.7705], ["O", 0.6815, 0.0561, 0.7017], ["O", 0.643, 0.3412, 0.652], ["Ho", 0.2887, 0.6497, 0.8698], ["Ho", 0.2979, 0.9486, 0.7498], ["O", 0.8206, 0.3223, 0.7075], ["O", 0.4911, 0.8535, 0.8639], ["O", 0.1299, 0.0356, 0.7439], ["O", 0.6065, 0.4015, 0.7087], ["Si", 0.8551, 0.8407, 0.664], ["Ho", 0.4586, 0.339, 0.6719], ["O", 0.1987, 0.2491, 0.9236], ["O", 0.7124, 0.8414, 0.6539], ["O", 0.9981, 0.5256, 0.6558]]}, "structure_after_r2scan": {"lattice_angstrom": [[9.567, 5.524, 0.0], [-9.567, 5.524, 0.0], [0.0, 0.0, 45.782]], "sites_fractional": [["Ga", 0.0004, 0.5006, 0.6154], ["Ga", 0.1672, 0.833, 0.6128], ["Ga", 0.0015, 0.9997, 0.61], ["Ga", 0.1725, 0.333, 0.6155], ["Ga", 0.3271, 0.6614, 0.6132], ["Ga", 0.3308, 0.1597, 0.6114], ["Ga", 0.501, 0.5026, 0.6107], ["Ga", 0.6733, 0.835, 0.612], ["Ga", 0.5002, 0.9963, 0.6159], ["Ga", 0.6615, 0.3301, 0.6128], ["Ga", 0.8345, 0.6648, 0.6115], ["Ga", 0.8365, 0.1715, 0.6167], ["N", 0.1643, 0.665, 0.599], ["N", 0.3374, 0.9958, 0.5987], ["N", 0.1667, 0.1659, 0.5984], ["N", 0.3323, 0.4995, 0.5984], ["N", 0.5016, 0.8301, 0.6008], ["N", 0.4962, 0.3317, 0.5982], ["N", 0.6704, 0.6689, 0.5978], ["N", 0.8345, 0.0053, 0.5996], ["N", 0.6669, 0.1635, 0.6009], ["N", 0.8324, 0.497, 0.5994], ["N", 0.0005, 0.8313, 0.5977], ["N", 0.0033, 0.3344, 0.6013], ["Ga", 0.1659, 0.6661, 0.5566], ["Ga", 0.3343, 0.9991, 0.5563], ["Ga", 0.1672, 0.1678, 0.556], ["Ga", 0.3323, 0.4996, 0.5563], ["Ga", 0.4997, 0.833, 0.5571], ["Ga", 0.4995, 0.3331, 0.5559], ["Ga", 0.6673, 0.6671, 0.5556], ["Ga", 0.8333, 0.0017, 0.5564], ["Ga", 0.6667, 0.1656, 0.5574], ["Ga", 0.8338, 0.4995, 0.5566], ["Ga", 0.0004, 0.8327, 0.5556], ["Ga", 0.0007, 0.3336, 0.5578], ["N", 0.0, 0.5, 0.5421], ["N", 0.1667, 0.8333, 0.5421], ["N", 0.0, 0.0, 0.5421], ["N", 0.1667, 0.3333, 0.5421], ["N", 0.3333, 0.6667, 0.5421], ["N", 0.3333, 0.1667, 0.5421], ["N", 0.5, 0.5, 0.5421], ["N", 0.6667, 0.8333, 0.5421], ["N", 0.5, 0.0, 0.5421], ["N", 0.6667, 0.3333, 0.5421], ["N", 0.8333, 0.6667, 0.5421], ["N", 0.8333, 0.1667, 0.5421], ["Ga", 0.0, 0.5, 0.4994], ["Ga", 0.1667, 0.8333, 0.4994], ["Ga", 0.0, 0.0, 0.4994], ["Ga", 0.1667, 0.3333, 0.4994], ["Ga", 0.3333, 0.6667, 0.4994], ["Ga", 0.3333, 0.1667, 0.4994], ["Ga", 0.5, 0.5, 0.4994], ["Ga", 0.6667, 0.8333, 0.4994], ["Ga", 0.5, 0.0, 0.4994], ["Ga", 0.6667, 0.3333, 0.4994], ["Ga", 0.8333, 0.6667, 0.4994], ["Ga", 0.8333, 0.1667, 0.4994], ["N", 0.1667, 0.6667, 0.4854], ["N", 0.3333, 1.0, 0.4854], ["N", 0.1667, 0.1667, 0.4854], ["N", 0.3333, 0.5, 0.4854], ["N", 0.5, 0.8333, 0.4854], ["N", 0.5, 0.3333, 0.4854], ["N", 0.6667, 0.6667, 0.4854], ["N", 0.8333, 1.0, 0.4854], ["N", 0.6667, 0.1667, 0.4854], ["N", 0.8333, 0.5, 0.4854], ["N", 0.0, 0.8333, 0.4854], ["N", 1.0, 0.3333, 0.4854], ["Ga", 0.1667, 0.6667, 0.4427], ["Ga", 0.3333, 1.0, 0.4427], ["Ga", 0.1667, 0.1667, 0.4427], ["Ga", 0.3333, 0.5, 0.4427], ["Ga", 0.5, 0.8333, 0.4427], ["Ga", 0.5, 0.3333, 0.4427], ["Ga", 0.6667, 0.6667, 0.4427], ["Ga", 0.8333, 1.0, 0.4427], ["Ga", 0.6667, 0.1667, 0.4427], ["Ga", 0.8333, 0.5, 0.4427], ["Ga", 0.0, 0.8333, 0.4427], ["Ga", 1.0, 0.3333, 0.4427], ["N", 0.0, 0.5, 0.4287], ["N", 0.1667, 0.8333, 0.4287], ["N", 0.0, 0.0, 0.4287], ["N", 0.1667, 0.3333, 0.4287], ["N", 0.3333, 0.6667, 0.4287], ["N", 0.3333, 0.1667, 0.4287], ["N", 0.5, 0.5, 0.4287], ["N", 0.6667, 0.8333, 0.4287], ["N", 0.5, 0.0, 0.4287], ["N", 0.6667, 0.3333, 0.4287], ["N", 0.8333, 0.6667, 0.4287], ["N", 0.8333, 0.1667, 0.4287], ["Ga", 0.0, 0.5, 0.3859], ["Ga", 0.1667, 0.8333, 0.3859], ["Ga", 0.0, 0.0, 0.3859], ["Ga", 0.1667, 0.3333, 0.3859], ["Ga", 0.3333, 0.6667, 0.3859], ["Ga", 0.3333, 0.1667, 0.3859], ["Ga", 0.5, 0.5, 0.3859], ["Ga", 0.6667, 0.8333, 0.3859], ["Ga", 0.5, 0.0, 0.3859], ["Ga", 0.6667, 0.3333, 0.3859], ["Ga", 0.8333, 0.6667, 0.3859], ["Ga", 0.8333, 0.1667, 0.3859], ["N", 0.1667, 0.6667, 0.372], ["N", 0.3333, 1.0, 0.372], ["N", 0.1667, 0.1667, 0.372], ["N", 0.3333, 0.5, 0.372], ["N", 0.5, 0.8333, 0.372], ["N", 0.5, 0.3333, 0.372], ["N", 0.6667, 0.6667, 0.372], ["N", 0.8333, 1.0, 0.372], ["N", 0.6667, 0.1667, 0.372], ["N", 0.8333, 0.5, 0.372], ["N", 0.0, 0.8333, 0.372], ["N", 1.0, 0.3333, 0.372], ["H", 0.3333, 1.0, 0.3497], ["H", 0.1667, 0.1667, 0.3497], ["H", 0.3333, 0.5, 0.3497], ["H", 0.5, 0.8333, 0.3497], ["H", 0.6667, 0.6667, 0.3497], ["H", 0.6667, 0.1667, 0.3497], ["H", 0.8333, 0.5, 0.3497], ["H", 0.0, 0.8333, 0.3497], ["H", 1.0, 0.3333, 0.3497], ["Ga", 0.997, 0.4994, 0.999], ["Ga", 0.1675, 0.832, 0.9998], ["Ga", 0.0083, 0.0047, 0.9978], ["Ga", 0.1643, 0.3408, 0.9994], ["Ga", 0.3335, 0.6676, 0.0013], ["Ga", 0.336, 0.1706, 0.0025], ["Ga", 0.4994, 0.4973, 0.9994], ["Ga", 0.6676, 0.8338, 0.9966], ["Ga", 0.4978, 0.9989, 0.0001], ["Ga", 0.667, 0.3351, 0.0015], ["Ga", 0.8319, 0.6663, 0.9999], ["Ga", 0.8324, 0.1683, 0.9992], ["N", 0.1649, 0.6645, 0.014], ["N", 0.3325, 0.0004, 0.0143], ["N", 0.1667, 0.1725, 0.0131], ["N", 0.334, 0.5016, 0.014], ["N", 0.5039, 0.8353, 0.0137], ["N", 0.5017, 0.3352, 0.0151], ["N", 0.6665, 0.6686, 0.0129], ["N", 0.8374, 0.999, 0.0116], ["N", 0.6627, 0.1657, 0.0139], ["N", 0.8328, 0.5022, 0.0149], ["N", 0.0014, 0.8353, 0.0123], ["N", 0.9966, 0.3344, 0.0141], ["Ga", 0.1659, 0.6657, 0.0566], ["Ga", 0.3336, 0.9997, 0.0568], ["Ga", 0.1657, 0.1676, 0.0564], ["Ga", 0.3334, 0.5, 0.0565], ["Ga", 0.5015, 0.8339, 0.0564], ["Ga", 0.5008, 0.3343, 0.0572], ["Ga", 0.6666, 0.6674, 0.0559], ["Ga", 0.8337, 0.9993, 0.0554], ["Ga", 0.666, 0.1664, 0.0565], ["Ga", 0.8337, 0.5005, 0.0569], ["Ga", 0.0001, 0.8337, 0.056], ["Ga", 0.9993, 0.3337, 0.0564], ["N", 0.0, 0.5, 0.0707], ["N", 0.1667, 0.8333, 0.0707], ["N", 0.0, 0.0, 0.0707], ["N", 0.1667, 0.3333, 0.0707], ["N", 0.3333, 0.6667, 0.0707], ["N", 0.3333, 0.1667, 0.0707], ["N", 0.5, 0.5, 0.0707], ["N", 0.6667, 0.8333, 0.0707], ["N", 0.5, 0.0, 0.0707], ["N", 0.6667, 0.3333, 0.0707], ["N", 0.8333, 0.6667, 0.0707], ["N", 0.8333, 0.1667, 0.0707], ["Ga", 0.0, 0.5, 0.1135], ["Ga", 0.1667, 0.8333, 0.1135], ["Ga", 0.0, 0.0, 0.1135], ["Ga", 0.1667, 0.3333, 0.1135], ["Ga", 0.3333, 0.6667, 0.1135], ["Ga", 0.3333, 0.1667, 0.1135], ["Ga", 0.5, 0.5, 0.1135], ["Ga", 0.6667, 0.8333, 0.1135], ["Ga", 0.5, 0.0, 0.1135], ["Ga", 0.6667, 0.3333, 0.1135], ["Ga", 0.8333, 0.6667, 0.1135], ["Ga", 0.8333, 0.1667, 0.1135], ["N", 0.1667, 0.6667, 0.1274], ["N", 0.3333, 1.0, 0.1274], ["N", 0.1667, 0.1667, 0.1274], ["N", 0.3333, 0.5, 0.1274], ["N", 0.5, 0.8333, 0.1274], ["N", 0.5, 0.3333, 0.1274], ["N", 0.6667, 0.6667, 0.1274], ["N", 0.8333, 1.0, 0.1274], ["N", 0.6667, 0.1667, 0.1274], ["N", 0.8333, 0.5, 0.1274], ["N", 0.0, 0.8333, 0.1274], ["N", 1.0, 0.3333, 0.1274], ["Ga", 0.1667, 0.6667, 0.1702], ["Ga", 0.3333, 1.0, 0.1702], ["Ga", 0.1667, 0.1667, 0.1702], ["Ga", 0.3333, 0.5, 0.1702], ["Ga", 0.5, 0.8333, 0.1702], ["Ga", 0.5, 0.3333, 0.1702], ["Ga", 0.6667, 0.6667, 0.1702], ["Ga", 0.8333, 1.0, 0.1702], ["Ga", 0.6667, 0.1667, 0.1702], ["Ga", 0.8333, 0.5, 0.1702], ["Ga", 0.0, 0.8333, 0.1702], ["Ga", 1.0, 0.3333, 0.1702], ["N", 0.0, 0.5, 0.1842], ["N", 0.1667, 0.8333, 0.1842], ["N", 0.0, 0.0, 0.1842], ["N", 0.1667, 0.3333, 0.1842], ["N", 0.3333, 0.6667, 0.1842], ["N", 0.3333, 0.1667, 0.1842], ["N", 0.5, 0.5, 0.1842], ["N", 0.6667, 0.8333, 0.1842], ["N", 0.5, 0.0, 0.1842], ["N", 0.6667, 0.3333, 0.1842], ["N", 0.8333, 0.6667, 0.1842], ["N", 0.8333, 0.1667, 0.1842], ["Ga", 0.0, 0.5, 0.2269], ["Ga", 0.1667, 0.8333, 0.2269], ["Ga", 0.0, 0.0, 0.2269], ["Ga", 0.1667, 0.3333, 0.2269], ["Ga", 0.3333, 0.6667, 0.2269], ["Ga", 0.3333, 0.1667, 0.2269], ["Ga", 0.5, 0.5, 0.2269], ["Ga", 0.6667, 0.8333, 0.2269], ["Ga", 0.5, 0.0, 0.2269], ["Ga", 0.6667, 0.3333, 0.2269], ["Ga", 0.8333, 0.6667, 0.2269], ["Ga", 0.8333, 0.1667, 0.2269], ["N", 0.1667, 0.6667, 0.2409], ["N", 0.3333, 1.0, 0.2409], ["N", 0.1667, 0.1667, 0.2409], ["N", 0.3333, 0.5, 0.2409], ["N", 0.5, 0.8333, 0.2409], ["N", 0.5, 0.3333, 0.2409], ["N", 0.6667, 0.6667, 0.2409], ["N", 0.8333, 1.0, 0.2409], ["N", 0.6667, 0.1667, 0.2409], ["N", 0.8333, 0.5, 0.2409], ["N", 0.0, 0.8333, 0.2409], ["N", 1.0, 0.3333, 0.2409], ["H", 0.3333, 1.0, 0.2632], ["H", 0.1667, 0.1667, 0.2632], ["H", 0.3333, 0.5, 0.2632], ["H", 0.5, 0.8333, 0.2632], ["H", 0.6667, 0.6667, 0.2632], ["H", 0.6667, 0.1667, 0.2632], ["H", 0.8333, 0.5, 0.2632], ["H", 0.0, 0.8333, 0.2632], ["H", 1.0, 0.3333, 0.2632], ["O", 0.2212, 0.7068, 0.7628], ["O", 0.5934, 0.1378, 0.9039], ["Ho", 0.8066, 0.4812, 0.6801], ["O", 0.8326, 0.167, 0.8639], ["Si", 0.2094, 0.1167, 0.94], ["O", 0.6279, 0.2603, 0.8252], ["O", 0.4889, 0.3923, 0.8901], ["Ho", 0.3726, 0.6628, 0.742], ["O", 0.9616, 0.1888, 0.7101], ["O", 0.1421, 0.7101, 0.8597], ["Si", 0.8237, 0.502, 0.9478], ["O", 0.8493, 0.1917, 0.6574], ["O", 0.3733, 0.0465, 0.8528], ["O", 0.2034, 0.3301, 0.6545], ["Ho", 0.535, 0.7563, 0.8241], ["O", 0.1683, 0.5329, 0.7177], ["O", 0.4691, 0.5704, 0.8569], ["O", 0.1539, 0.4099, 0.8465], ["O", 0.3453, 0.6946, 0.9604], ["Ho", 0.4013, 0.15, 0.8114], ["Ho", 0.9649, 0.1444, 0.7569], ["O", 0.3162, 0.2859, 0.823], ["O", 0.311, 0.6518, 0.8184], ["O", 0.0041, 0.2837, 0.9081], ["Ho", 0.254, 0.4237, 0.8011], ["O", 0.9234, 0.505, 0.8325], ["Ho", 0.5214, 0.2643, 0.9234], ["O", 0.3418, 0.1832, 0.9625], ["O", 0.1624, 0.8464, 0.7121], ["Ho", 0.1843, 0.3609, 0.6979], ["O", 0.4883, 0.4868, 0.96], ["Si", 0.2508, 0.1801, 0.7414], ["O", 0.8725, 0.9263, 0.7687], ["O", 0.0307, 0.3484, 0.7856], ["Ho", 0.5406, 0.4735, 0.7453], ["O", 0.1493, 0.3824, 0.9611], ["Ho", 0.7457, 0.4945, 0.8096], ["O", 0.9613, 0.5051, 0.96], ["O", 0.3127, 0.6515, 0.6536], ["Ho", 0.008, 0.5167, 0.7493], ["O", 0.5113, 0.5218, 0.6506], ["O", 0.0557, 0.0103, 0.9552], ["O", 0.7681, 0.1374, 0.7649], ["Ho", 0.587, 0.0773, 0.8572], ["O", 0.9909, 0.8035, 0.8952], ["Ho", 0.9418, 0.3253, 0.83], ["O", 0.9422, 0.6038, 0.7161], ["O", 0.6377, 0.9907, 0.8146], ["Si", 0.6328, 0.008, 0.7798], ["O", 0.6013, 0.8458, 0.769], ["Si", 0.3265, 0.8241, 0.947], ["Si", 0.8294, 0.1848, 0.6921], ["Ho", 0.4773, 0.6265, 0.9344], ["O", 0.4186, 0.5291, 0.7097], ["O", 0.9856, 0.9676, 0.6501], ["O", 0.899, 0.8522, 0.6981], ["Si", 0.5146, 0.9785, 0.691], ["O", 0.8041, 0.158, 0.9609], ["O", 0.5045, 0.9697, 0.6561], ["Ho", 0.1619, 0.9945, 0.6799], ["O", 0.1951, 0.8303, 0.9602], ["O", 0.6776, 0.3649, 0.9608], ["Ho", 0.6248, 0.2295, 0.7375], ["O", 0.3227, 0.1388, 0.6509], ["O", 0.2678, 0.4911, 0.9079], ["O", 0.7134, 0.5629, 0.8556], ["O", 0.4536, 0.0656, 0.7084], ["O", 0.4256, 0.5507, 0.7731], ["Ho", 0.1499, 0.7227, 0.8085], ["Ho", 0.9127, 0.6017, 0.8757], ["O", 0.1985, 0.2838, 0.7541], ["Si", 0.7204, 0.7893, 0.7724], ["O", 0.1647, 0.8373, 0.6526], ["O", 0.6622, 0.8248, 0.9549], ["O", 0.393, 0.2031, 0.7568], ["O", 0.9564, 0.6429, 0.7793], ["O", 0.7094, 0.6892, 0.7453], ["Ho", 0.8534, 0.8263, 0.9248], ["O", 0.473, 0.967, 0.9586], ["Ho", 0.2651, 0.3101, 0.8679], ["O", 0.4357, 0.8174, 0.7049], ["Ho", 0.9524, 0.7865, 0.7383], ["O", 0.2838, 0.0766, 0.9144], ["O", 0.0575, 0.1323, 0.8698], ["Ho", 0.1612, 0.683, 0.6822], ["O", 0.6933, 0.7076, 0.803], ["Si", 0.9348, 0.1422, 0.8863], ["O", 0.829, 0.6506, 0.9584], ["O", 0.834, 0.6811, 0.653], ["Ho", 0.4956, 0.6807, 0.6738], ["Ho", 0.672, 0.027, 0.9314], ["O", 0.3191, 0.8058, 0.9119], ["O", 0.8363, 0.0042, 0.9063], ["Ho", 0.2243, 0.907, 0.8846], ["Si", 0.1488, 0.3559, 0.927], ["O", 0.7983, 0.4825, 0.9131], ["O", 0.2735, 0.2152, 0.7062], ["O", 0.6493, 0.6662, 0.9022], ["O", 0.243, 0.9355, 0.7957], ["Si", 0.5852, 0.5494, 0.8757], ["O", 0.6672, 0.3988, 0.7679], ["O", 0.5084, 0.0313, 0.7683], ["O", 0.6795, 0.0476, 0.7018], ["O", 0.6405, 0.3367, 0.652], ["Ho", 0.2922, 0.6418, 0.869], ["Ho", 0.2962, 0.9359, 0.7497], ["O", 0.8183, 0.3139, 0.708], ["O", 0.4908, 0.8401, 0.8628], ["O", 0.1285, 0.0198, 0.7445], ["O", 0.6045, 0.3887, 0.7092], ["Si", 0.8512, 0.8303, 0.6647], ["Ho", 0.4579, 0.3297, 0.6727], ["O", 0.2056, 0.2447, 0.9227], ["O", 0.707, 0.8293, 0.6545], ["O", 0.9929, 0.52, 0.6555]]}, "definitions": "The barrier for holes is the channel's valence edge less the insulator's, and that for electrons is the insulator's conduction edge less the channel's. By our own rule, the glass's valence edge passes over one filled level for every 20 anions, which in oxides usually puts it 0.2 to 0.7 eV under the highest, and with nitrogen can put it further. Its conduction edge passes over up to as many empty levels that are spread over fewer than ten atoms.", "run_times": ["r²SCAN and HSE06 on the channel's crystal in our DFT code (4 atoms): 11 s on 16 vCPUs (Intel Xeon).", "melt, quench and vibrations of the glass with PET-MAD, 6 runs (106 atoms): 1,112 to 1,254 s each on 4 vCPUs (Intel Xeon).", "r²SCAN relaxation of the glass in our DFT code, 6 runs (106 atoms): 149 to 570 s each on 16 vCPUs (Intel Xeon).", "levels of the glass in our DFT code, once with HSE06 and twice with dielectric-dependent PBE0, 6 runs (106 atoms): 219 to 555 s each on 16 vCPUs (AMD EPYC, Intel Xeon).", "melt and quench of the insulator on the channel with PET-MAD, 10 runs (283 atoms): 516 to 6,582 s each on 16 vCPUs (AMD EPYC, Intel Xeon).", "r²SCAN relaxation of the stack in our DFT code, 10 runs (373 atoms): 454 to 994 s each on 16 vCPUs (Intel Xeon)."]}